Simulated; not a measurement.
{"formula": "YCuS2", "space_group": "P-42_1m", "property": "relaxed structure and formation energy", "method": {"name": "r²SCAN", "program": "dft", "known_error": "On compounds other than oxides and halides in our tests, it missed measured formation enthalpies by 0.06 eV per atom and volumes by 1.6% on average. Its competing phases and elements may have used any of our builds. Put on one zero, their energies agreed within 0.13 meV per atom in nine of ten, but about one magnetic run in fifty ended in another state."}, "notes": ["A learned potential took the relaxation's first steps, and DFT finished it. No distortion of lower symmetry was looked for, except any that an order of spins or orbitals brings, so the crystal may be unstable against one.", "The hull is built from a list of measured and predicted phases of these elements, in the same method. Most of those were relaxed by a learned potential and then loosely by DFT, which in a few left the potential's cell as it was.", "In our tests the cohesive energies of 22 transition metals missed by 0.4 eV per atom on average, and a compound carries its elements' errors in proportion.", "The formation energy is relative to hcp Y (ferromagnetic in r²SCAN, unlike the real metal; the moments lower that metal by about 40 meV per Y atom), fcc Cu and orthorhombic S₈.", "r²SCAN puts Cu's and Ag's filled d levels too high, so such a compound's gap is typically 0.6 to 1.1 eV too narrow, and can close."], "values": {"formation_energy_eV_per_atom": -1.558, "energy_above_hull_meV_per_atom": 46, "cohesive_energy_eV_per_atom": 5.04, "band_gap_eV": 1.46, "gap_is_direct": true, "least_direct_gap_eV": 1.46, "density_g_per_cm3": 4.38, "volume_Å3_per_atom": 20.52, "magnetic_order": "none", "dimensions_of_bonding": 3, "is_polar": false, "nearest_neighbours_Å": {"Cu–S": 2.44, "Y–S": 2.66}, "neighbours": {"Y": "6 S (2 at 2.66 and 4 at 2.75 Å) [YS₆ octahedron, angles 80 to 100°]", "Cu": "4 S at 2.44 Å [CuS₄, with angles of 98 and 135°]", "S": "2 Cu at 2.44 Å and 3 Y (1 at 2.66 and 2 at 2.75 Å)"}, "shortest_distances_of_other_pairs_Å": {"Y–Cu": 3.34}, "lowest_mixture_of_other_formulas": [{"formula": "YCu3S3", "space_group": "R-3", "share_of_atoms": 0.583, "formation_energy_eV_per_atom": -1.014, "structure_is_from": "the Materials Project"}, {"formula": "Y2S3", "space_group": "Ia-3", "share_of_atoms": 0.417, "formation_energy_eV_per_atom": -2.408, "structure_is_by_analogy": true}], "energy_above_that_mixture_meV_per_atom": 38}, "measured": ["Measured on YCuS2 (Pnma): volume 21.06 Å³/atom (diffraction)."], "structure": {"cell": {"a": 6.247, "c": 4.205}, "sites": [["Y", "2c", 0, 0.5, 0.2781], ["Cu", "2a", 0, 0, 0], ["S", "4e", 0.1999, 0.6999, 0.7779]], "relaxed_in": "r²SCAN", "before_relaxation": {"source": "a calculated one from the Alexandria database", "space_group": "P-42_1m", "cell": {"a": 6.259, "c": 4.24}, "sites": [["Y", "2c", 0, 0.5, 0.2741], ["Cu", "2a", 0, 0, 0], ["S", "4e", 0.1991, 0.6991, 0.7756]]}}, "notes_on_the_results": {"notes": ["Through its 6 S, Y shares edges with 2 Y and 4 Cu, and corners with 8 Y (Y–S–Y 125 to 135°) and 4 Cu. Through its 4 S, Cu shares edges with 4 Y, and corners with 4 Y and 4 Cu (Cu–S–Cu 130°).", "The crystal lies 46 meV per atom above another structure of this formula, one from the Materials Project in space group Pnma. That structure has a formation energy of −1.603 eV per atom and 20.7 Å³ per atom, and is listed with 16 atoms in its primitive cell. On its own mesh of k-points, that structure's gap is 1.9 eV in r²SCAN. The Materials Project or the COD lists a sample in that space group.", "The Y₂S₃ in the mixture lies 9 meV per atom below a measured form, which is in space group P2_1/m (COD 4030479).", "No moments survive from a start with parallel spins.", "The band gap is direct, at Γ."]}, "run_times": {"relaxation_and_ground_state": ["The learned potential PET-MAD, first guess at the structure, which DFT may not use (8 atoms): 15 s on 4 vCPUs (AMD EPYC).", "r²SCAN single point, 2 runs (8 atoms): 14 s (54 k-points, spin-polarised) and 15 s (216 k-points) on 4 vCPUs (Intel Xeon).", "r²SCAN relaxation (8 atoms, 54 k-points, 5 steps): 13 s on 4 vCPUs (Intel Xeon).", "r²SCAN single point with band energies, 2 runs (8 atoms, 54 k-points): 7 s (bands at 3 k-points) and 17 s (bands at 60 k-points) on 4 vCPUs (Intel Xeon).", "Together these used 5.4 vCPU-minutes."]}}